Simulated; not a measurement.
{"formula": "Ba2CaSi4B2O14", "space_group": "I-42m", "property": "surface energy and band edges", "of": {"face": "(0 0 1)", "terminations": ["2 O, with Ba2B4 (out of Ba4B4) at 0.69 Å and 2 O at 1.37 Å beneath it as cut", "2 Ba (out of Ba4B4), with 4 O at 1.00 Å beneath it as cut"]}, "method": {"name": "r²SCAN on a slab", "program": "dft"}, "notes": ["The cut isn't flat, but goes round some atoms.", "The cut breaks 15.0 Ba–O (2.78 to 3.20 Å), 3.3 B–O (1.48 Å) and 1.7 Ca–O (2.43 Å) bonds per nm², for the two new faces together.", "The slab's two sides differ, so its energy and stress are their means, and any pair of numbers is in the order of the terminations.", "The slab is bare and stoichiometric. A learned potential (PET-OMat) chose its cut.", "The remaining notes are on the crystal's structure and ground state.", "The gap in r²SCAN is typically 20 to 30% too narrow, by our tests."], "caution": "Some of these results are doubtful; see the notes after them.", "structure": {"cell": {"a": 10.947, "c": 10.296}, "sites": [["Ba", "8i", 0.2048, 0.2048, 0.4991], ["Ca", "4e", 0, 0, 0.2553], ["Si", "16j", 0.0146, 0.2987, 0.7636], ["B", "8f", 0.167, 0, 0], ["O", "8i", 0.0937, 0.0937, 0.0664], ["O", "16j", 0.0029, 0.1969, 0.3455], ["O", "16j", 0.0604, 0.2462, 0.9023], ["O", "16j", 0.1107, 0.3765, 0.2116]], "relaxed_in": "r²SCAN", "starting_structure": "a measured one from the Crystallography Open Database", "slab": {"atoms": 138, "thickness_A": 15.4, "surface_cell": {"a": 10.95, "b": 10.95, "gamma": 90.0}}}, "values": {"mean_surface_energy_J_per_m2": null, "ionisation_energy_eV": null, "electron_affinity_eV": null}, "ground_state": {"method": "r²SCAN", "program": "dft", "energy_above_hull_meV_per_atom": 0, "magnetic_order": "none"}, "notes_on_the_results": {"notes": ["As cut, the slab has an electric field inside, from a polar cut or from charge that passes between its sides, and it wasn't relaxed. Another termination of this face needn't have one. Such a field tilts a slab's levels, and makes its energy depend on its thickness. So its figures are unreliable, and none is given as a value."], "on_the_method": {"known_error": "None applies, since it gives no value."}}, "run_times": {"this_property": ["The learned potential PET-OMat, first guess at the structure, which DFT may not use (46 atoms): 12 s on 4 vCPUs (AMD EPYC).", "The learned potential PET-OMat, screening and relaxations of candidate slabs, 5 runs: from 3.8 min (at most 128 atoms, 1 face) to 17 min (at most 200 atoms, 8 faces) on 16 vCPUs, summing to 42 min.", "r²SCAN relaxation in a fixed cell (92 atoms, 4 k-points, cell with vacuum, 6 steps): 42 s on 16 vCPUs (AMD EPYC).", "r²SCAN single point, 3 runs: from 45 s (46 atoms, 36 k-points) to 2.5 min (92 atoms, 9 k-points, cell with vacuum) on 4 vCPUs (AMD EPYC), summing to 4.6 min.", "r²SCAN single point (46 atoms, 325 k-points): 7 s on one H100 GPU.", "r²SCAN relaxation in a fixed cell, 2 runs (4 k-points, cell with vacuum): 41 s (92 atoms, 7 steps) and 53 s (138 atoms, 6 steps) on 16 vCPUs (AMD EPYC).", "r²SCAN single point, 8 runs: from 20 s (92 atoms, 4 k-points, cell with vacuum) to 5.1 min (138 atoms, 30 k-points, cell with vacuum) on 16 vCPUs (AMD EPYC), summing to 15 min.", "r²SCAN single point, 2 runs (46 atoms, 20 k-points): 39 to 42 s each on 4 vCPUs (AMD EPYC).", "r²SCAN single point with band energies (138 atoms, 9 k-points, bands at 10 k-points, cell with vacuum): 2.5 min on 16 vCPUs (AMD EPYC).", "r²SCAN single point with band energies, 2 runs (46 atoms, bands at 1 k-point): 16 s (2×2×2 k-mesh) and 20 s (16 k-points) on 4 vCPUs (AMD EPYC).", "HSE06 single point with band energies (46 atoms, 2×2×2 k-mesh, bands at 1 k-point): 40 s on 16 vCPUs (AMD EPYC).", "HSE06 single point (92 atoms, 4 k-points, cell with vacuum): 1.9 min on 16 vCPUs (AMD EPYC).", "Together these used 18 vCPU-hours and 7 s of an H100.", "These runs were for 4 cuts of its faces together."]}}